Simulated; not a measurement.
{"formula": "Co2AuAl3", "space_group": "P4/mmm", "property": "optical response and colour of a metal", "method": {"name": "r²SCAN", "program": "dft", "known_error": "In our tests on 21 metals, its reflectance near 633 nm missed the measured one by 4 percentage points in the median, but by 19 to 28 in copper, TiN and AuAl₂, and in an earlier test by 38 in VN."}, "notes": ["The spectrum is that of independent particles, without local fields or spin–orbit coupling. The free electrons' damping isn't calculated, but taken as 0.1 eV. The transitions between bands are smeared by 0.1 eV, and their lifetimes, which would smooth peaks and dips, are left out.", "A reflectance is a flat surface's at normal incidence, and the colour is that of its mirror reflection in daylight. They and ε are means over polarisations. The film is free-standing and has that mean ε, and the sunlight is AM1.5G. The sphere is far smaller than the wavelength, and a value for a range is a mean over photon energy. The dip is the lowest clear local minimum from 390 to 750 nm, and its place is only rough.", "These are the figures of the magnetic order that is given, and can change much with that order. The plasma energy and colour can be far off if the moments are false.", "The lowest plasmon is taken as the first energy at which ε₁ rises through zero with an ε₂ under 2, or under 5 if that zero is sharp. The strongest peak of energy loss can lie far higher. Over 8 eV ε₁ often grazes zero, so the plasmon can be many eV wide, and another zero could have counted. Its energy hasn't been tested against measurement.", "The remaining notes are on the crystal's structure and ground state.", "r²SCAN puts the magnetic metals Cr, Fe and Co too low in energy beside many of their compounds, so one that has been made can seem unstable, most of all where that element is among its competing phases.", "r²SCAN can give a metal moments that are too large, or that the real one lacks, and can choose the wrong order."], "caution": "The crystal's structure or ground state is in some doubt; see the notes after the results.", "values": {"unscreened_plasma_energy_of_free_electrons_eV": 6.14, "least_unscreened_plasma_energy_over_polarisations_eV": 5.45, "polarisation_of_plasmon_and_onset": "across c", "lowest_plasmon_eV": 19.0, "interband_onset_eV": null, "reflectance_percent": {"450 nm": 45, "550 nm": 43, "633 nm": 42, "650 nm": 43}, "permittivity_at_633_nm": {"ε1": 2.3, "ε2": 12}, "dip_in_reflectance": {"wavelength_nm": 600, "reflectance_percent": 41}, "interband_ε2": {"0.5 eV": 22, "0.75 eV": 16, "1 eV": 16, "1.25 eV": 9.8, "1.5 eV": 9.3, "2 eV": 11, "3 eV": 13, "5 eV": 10}, "colour_CIELAB": {"L*": 72, "a*": -1, "b*": -3, "C*": 3}, "sunlight_absorbed_by_an_opaque_piece_percent": 43, "daylight_through_a_10_nm_film_percent": 33, "width_of_hyperbolic_range_eV": 0.0, "absorption_of_a_small_sphere_in_water_um2_per_um3": {"400 to 700 nm": 16, "700 to 1350 nm": 9.1}, "mean_interband_ε2_from_800_to_2500_nm": 14}, "structure": {"cell": {"a": 2.955, "c": 8.929}, "sites": [["Co", "2g", 0, 0, 0.3399], ["Au", "1a", 0, 0, 0], ["Al", "1d", 0.5, 0.5, 0.5], ["Al", "2h", 0.5, 0.5, 0.1982]], "relaxed_in": "r²SCAN", "starting_structure": "a calculated one from the Alexandria database"}, "ground_state": {"method": "r²SCAN", "program": "dft", "energy_above_hull_meV_per_atom": 51, "magnetic_order": "ferromagnetic", "kind_of_order_is_decided_in_this_method": false}, "notes_on_the_results": {"notes": ["The free electrons' plasma energy is 6.14 eV (6.5 across c and 5.5 along c). The plasmon is given for light polarised across c, where the crystal conducts best. That polarisation's ε₁ first rises through zero at 1.89 eV, but with an ε₂ of 11 that is too damped to count as a plasmon. The lowest zero that is sharp, or has little loss, is the plasmon at 19.00 eV.", "Up to 8 eV, the mean ε₂ of the transitions between bands has a local peak of 15 at 2.5 eV. For light polarised across c, the ε₂ of the transitions between bands is already over 1 at 0.3 eV, the lowest energy that is looked at, so no onset is given. A clear window, in which it stays under 1 just above the plasmon, is looked for only where the plasmon lies under 5 eV.", "At 633 nm, depending on the polarisation, it reflects 43% across c and 41% along c, a contrast of 2 points.", "Between 0.5 and 5 eV, a small sphere of it in water absorbs with its most prominent peak at 1.63 eV, where its cross-section for each volume is 16 μm² per μm³ and ε is −3.4 + 10i for the polarisation that absorbs most. By 5 eV that cross-section has risen further, to 44. The sphere's plasmon needs ε₁ near −3.5 and a small ε₂.", "From 4.68 eV to 5.31 eV, ε₁ is negative for one polarisation and positive for another, and that is the widest of several such stretches. But to count as hyperbolic it has to be larger in size than ε₂ in both, and no such range is 0.05 eV wide. Within that stretch it comes nearest at 4.97 eV, where ε is 2.5 + 10i across c and −2.7 + 11i along c.", "The remaining notes are on the crystal's structure and ground state.", "The magnetic order is undecided, since the lowest states are too close to rank with confidence."]}, "run_times": {"this_property": ["r²SCAN single point with independent-particle optics (6 atoms, 1,152 k-points, 69 bands, k·p interpolation between the k-points, spin-polarised): 98 s on 4 vCPUs (AMD EPYC)."]}}